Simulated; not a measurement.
{"series": "Crystals in P4_2/mnm with 4 O and 2 X in the primitive cell: Hall coefficients", "what_changes": "the element X, and at times its site or the structure's type", "about": "These values are gathered from the members' own records, and the series may have further members that aren't given here. A pair of members is compared in the methods that have both. The methods disagree on it if two put it in opposite orders, each by more than any stated margin, and it's otherwise too close to tell if one is within that margin. Signs are counted likewise. A percentage is null where the mean size is within the margin. Agreement between methods doesn't show that they're right.", "quantities": [{"quantity": "the mean weak-field Hall coefficient at 295 K, for equal mean free paths, in 1e-10 m³/C", "methods_and_checks": ["Plane-wave PAW DFT, on perfect crystals at zero pressure, some of which may really be disordered, or stable only at another pressure or temperature. The main method is r²SCAN. Every method takes the main one's 0 K lattice. The transport is semiclassical, and the scattering isn't calculated: all states are assumed to have equal paths. The mean is a third of the Hall tensor's trace, and is negative for electrons. Our Hall coefficients missed their lab check, which was fixed beforehand for equal paths. In 15 nonmagnetic compounds at room temperature, two of them silicides and none an aluminide, the main method's differed from the measured ones by a median 59%, with one sign wrong, and 5 of 14 elements' signs were wrong too. For equal times the compounds' differed by 57%, with no sign wrong. With the phonons' own scattering they differed by 39%, with no sign wrong, in the 14 that gave a value. Most of the measurements are of films or were read off figures, and three doubtful ones were left out. Other studies of three of our worst misses, which we looked for only afterwards, differ from those used by up to tenfold and lie nearer to ours, so these figures may overstate our errors up to twofold."], "members": [{"member": "NbO2 (P4_2/mnm)", "note": "In HSE06 the program warned of a possible lower state, with a gap or unpaired spins, though true metals can get that warning too. None was searched for. Its lattice has imaginary harmonic phonons at 295 K in r²SCAN, of up to 45i meV. Whether the real crystal keeps this structure wasn't calculated. In r²SCAN the program warned that its phonons hadn't converged with their meshes. In r²SCAN its ρλ differs 3.1-fold between directions, so a polycrystal's Hall coefficient can lie far from this mean.", "r²SCAN": -1.55, "PBEsol": -0.988, "LAK": -2.14, "HSE06": -7.36, "r²SCAN with spin–orbit coupling": -1.52}, {"member": "TaO2 (P4_2/mnm)", "note": "In HSE06 the program warned of a possible lower state, with a gap or unpaired spins, though true metals can get that warning too. None was searched for. Its lattice has imaginary harmonic phonons at 295 K in r²SCAN, of up to 35i meV. Whether the real crystal keeps this structure wasn't calculated. In r²SCAN the program warned that its phonons hadn't converged with their meshes. In r²SCAN its ρλ differs 3.6-fold between directions, so a polycrystal's Hall coefficient can lie far from this mean.", "r²SCAN": -2.7, "PBEsol": -1.66, "LAK": -3.65, "HSE06": -6.61, "r²SCAN with spin–orbit coupling": -2.62}, {"member": "OsO2 (P4_2/mnm)", "note": "In HSE06 the program warned of a possible lower state, with a gap or unpaired spins, though true metals can get that warning too. None was searched for. For a field along at least one axis, the Hall coefficient's sign depends on the scattering.", "r²SCAN": 4.16, "PBEsol": 2.81, "LAK": 4.58, "HSE06": 5.0, "r²SCAN with spin–orbit coupling": 2.66}, {"member": "IrO2 (P4_2/mnm)", "note": "In HSE06 the program warned of a possible lower state, with a gap or unpaired spins, though true metals can get that warning too. None was searched for.", "r²SCAN": 0.773, "PBEsol": 0.768, "LAK": 0.783, "HSE06": 0.875, "r²SCAN with spin–orbit coupling": 0.385}, {"member": "PtO2 (P4_2/mnm)", "note": "It has a gap, or nearly one, in HSE06, so it may be no metal. A hybrid's coarse mesh can open a false gap. Its lattice has imaginary harmonic phonons at 295 K in r²SCAN, of up to 29i meV. Whether the real crystal keeps this structure wasn't calculated. In r²SCAN the program warned that its phonons hadn't converged with their meshes. For a field along at least one axis, the Hall coefficient's sign depends on the scattering. There's no value in HSE06.", "r²SCAN": -8.76, "PBEsol": -1.0, "LAK": -27.6, "r²SCAN with spin–orbit coupling": -17.8}], "agreement": {"margin": 0.05, "all methods": {"on_each_member's_sign": {"agree": 5, "disagree": 0}, "on_each_pair's_order": {"agree": 7, "disagree": 2, "too_close_to_tell": 1}}, "PBEsol against r²SCAN": {"on_each_member's_sign": {"agree": 5, "disagree": 0}, "on_each_pair's_order": {"agree": 8, "disagree": 1, "too_close_to_tell": 1}, "mean_difference": 1.6, "mean_absolute_difference_as_percent_of_the_mean_size": 59.7, "mean_absolute_difference_in_changes_between_members_as_percent_of_their_mean_size": 65.7}, "LAK against r²SCAN": {"on_each_member's_sign": {"agree": 5, "disagree": 0}, "on_each_pair's_order": {"agree": 10, "disagree": 0}, "mean_difference": -3.99, "mean_absolute_difference_as_percent_of_the_mean_size": 116.0, "mean_absolute_difference_in_changes_between_members_as_percent_of_their_mean_size": 134.7}, "r²SCAN with spin–orbit coupling against r²SCAN": {"on_each_member's_sign": {"agree": 5, "disagree": 0}, "on_each_pair's_order": {"agree": 10, "disagree": 0}, "mean_difference": -2.16, "mean_absolute_difference_as_percent_of_the_mean_size": 61.5, "mean_absolute_difference_in_changes_between_members_as_percent_of_their_mean_size": 67.4}, "HSE06 against r²SCAN": {"on_each_member's_sign": {"agree": 4, "disagree": 0}, "on_each_pair's_order": {"agree": 5, "disagree": 1}, "mean_difference": -2.19, "mean_absolute_difference_as_percent_of_the_mean_size": 116.1, "mean_absolute_difference_in_changes_between_members_as_percent_of_their_mean_size": 104.6}}}, {"quantity": "the mean weak-field Hall coefficient at 295 K, for equal relaxation times, in 1e-10 m³/C", "methods_and_checks": ["Plane-wave PAW DFT, on perfect crystals at zero pressure, some of which may really be disordered, or stable only at another pressure or temperature. The main method is r²SCAN. Every method takes the main one's 0 K lattice. The transport is semiclassical, and the scattering isn't calculated: all states are assumed to have equal times. The mean is a third of the Hall tensor's trace, and is negative for electrons. Our Hall coefficients missed their lab check, which was fixed beforehand for equal paths. In 15 nonmagnetic compounds at room temperature, two of them silicides and none an aluminide, the main method's differed from the measured ones by a median 59%, with one sign wrong, and 5 of 14 elements' signs were wrong too. For equal times the compounds' differed by 57%, with no sign wrong. With the phonons' own scattering they differed by 39%, with no sign wrong, in the 14 that gave a value. Most of the measurements are of films or were read off figures, and three doubtful ones were left out. Other studies of three of our worst misses, which we looked for only afterwards, differ from those used by up to tenfold and lie nearer to ours, so these figures may overstate our errors up to twofold."], "members": [{"member": "NbO2 (P4_2/mnm)", "note": "In HSE06 the program warned of a possible lower state, with a gap or unpaired spins, though true metals can get that warning too. None was searched for. Its lattice has imaginary harmonic phonons at 295 K in r²SCAN, of up to 45i meV. Whether the real crystal keeps this structure wasn't calculated. In r²SCAN the program warned that its phonons hadn't converged with their meshes. In r²SCAN its ρλ differs 3.1-fold between directions, so a polycrystal's Hall coefficient can lie far from this mean.", "r²SCAN": -1.8, "PBEsol": -1.44, "LAK": -2.17, "HSE06": -4.89, "r²SCAN with spin–orbit coupling": -1.79}, {"member": "TaO2 (P4_2/mnm)", "note": "In HSE06 the program warned of a possible lower state, with a gap or unpaired spins, though true metals can get that warning too. None was searched for. Its lattice has imaginary harmonic phonons at 295 K in r²SCAN, of up to 35i meV. Whether the real crystal keeps this structure wasn't calculated. In r²SCAN the program warned that its phonons hadn't converged with their meshes. In r²SCAN its ρλ differs 3.6-fold between directions, so a polycrystal's Hall coefficient can lie far from this mean.", "r²SCAN": -2.48, "PBEsol": -1.84, "LAK": -2.96, "HSE06": -4.47, "r²SCAN with spin–orbit coupling": -2.34}, {"member": "OsO2 (P4_2/mnm)", "note": "In HSE06 the program warned of a possible lower state, with a gap or unpaired spins, though true metals can get that warning too. None was searched for. For a field along at least one axis, the Hall coefficient's sign depends on the scattering.", "r²SCAN": 1.25, "PBEsol": -0.004, "LAK": 1.49, "HSE06": 2.25, "r²SCAN with spin–orbit coupling": -1.1}, {"member": "IrO2 (P4_2/mnm)", "note": "In HSE06 the program warned of a possible lower state, with a gap or unpaired spins, though true metals can get that warning too. None was searched for.", "r²SCAN": 1.3, "PBEsol": 1.29, "LAK": 1.32, "HSE06": 1.37, "r²SCAN with spin–orbit coupling": 1.05}, {"member": "PtO2 (P4_2/mnm)", "note": "It has a gap, or nearly one, in HSE06, so it may be no metal. A hybrid's coarse mesh can open a false gap. Its lattice has imaginary harmonic phonons at 295 K in r²SCAN, of up to 29i meV. Whether the real crystal keeps this structure wasn't calculated. In r²SCAN the program warned that its phonons hadn't converged with their meshes. For a field along at least one axis, the Hall coefficient's sign depends on the scattering. There's no value in HSE06.", "r²SCAN": -16.3, "PBEsol": -4.71, "LAK": -39.3, "r²SCAN with spin–orbit coupling": -26.4}], "agreement": {"margin": 0.05, "all methods": {"on_each_member's_sign": {"agree": 4, "disagree": 1}, "on_each_pair's_order": {"agree": 8, "disagree": 2}}, "PBEsol against r²SCAN": {"on_each_member's_sign": {"agree": 4, "disagree": 0, "too_close_to_tell": 1}, "on_each_pair's_order": {"agree": 9, "disagree": 0, "too_close_to_tell": 1}, "mean_difference": 2.27, "mean_absolute_difference_as_percent_of_the_mean_size": 59.9, "mean_absolute_difference_in_changes_between_members_as_percent_of_their_mean_size": 67.7}, "LAK against r²SCAN": {"on_each_member's_sign": {"agree": 5, "disagree": 0}, "on_each_pair's_order": {"agree": 9, "disagree": 0, "too_close_to_tell": 1}, "mean_difference": -4.72, "mean_absolute_difference_as_percent_of_the_mean_size": 104.2, "mean_absolute_difference_in_changes_between_members_as_percent_of_their_mean_size": 120.7}, "r²SCAN with spin–orbit coupling against r²SCAN": {"on_each_member's_sign": {"agree": 4, "disagree": 1}, "on_each_pair's_order": {"agree": 9, "disagree": 0, "too_close_to_tell": 1}, "mean_difference": -2.51, "mean_absolute_difference_as_percent_of_the_mean_size": 55.6, "mean_absolute_difference_in_changes_between_members_as_percent_of_their_mean_size": 58.7}, "HSE06 against r²SCAN": {"on_each_member's_sign": {"agree": 4, "disagree": 0}, "on_each_pair's_order": {"agree": 4, "disagree": 1, "too_close_to_tell": 1}, "mean_difference": -1.0, "mean_absolute_difference_as_percent_of_the_mean_size": 90.0, "mean_absolute_difference_in_changes_between_members_as_percent_of_their_mean_size": 99.6}}}, {"quantity": "the transverse magnetoresistance at 295 K, in 10 T and for a path of 10 nm, in %", "methods_and_checks": ["Plane-wave PAW DFT, on perfect crystals at zero pressure, some of which may really be disordered, or stable only at another pressure or temperature. The main method is r²SCAN. Every method takes the main one's 0 K lattice. The transport is semiclassical, and the scattering isn't calculated: all states are assumed to have equal paths. It's a mean over three axes at right angles, and has no lab check."], "members": [{"member": "NbO2 (P4_2/mnm)", "note": "In HSE06 the program warned of a possible lower state, with a gap or unpaired spins, though true metals can get that warning too. None was searched for. Its lattice has imaginary harmonic phonons at 295 K in r²SCAN, of up to 45i meV. Whether the real crystal keeps this structure wasn't calculated. In r²SCAN the program warned that its phonons hadn't converged with their meshes.", "r²SCAN": 0.19, "PBEsol": 0.18, "LAK": 0.2, "HSE06": 0.23, "r²SCAN with spin–orbit coupling": 0.47}, {"member": "TaO2 (P4_2/mnm)", "note": "In HSE06 the program warned of a possible lower state, with a gap or unpaired spins, though true metals can get that warning too. None was searched for. Its lattice has imaginary harmonic phonons at 295 K in r²SCAN, of up to 35i meV. Whether the real crystal keeps this structure wasn't calculated. In r²SCAN the program warned that its phonons hadn't converged with their meshes.", "r²SCAN": 0.19, "PBEsol": 0.17, "LAK": 0.2, "HSE06": 0.2, "r²SCAN with spin–orbit coupling": 0.32}, {"member": "OsO2 (P4_2/mnm)", "note": "In HSE06 the program warned of a possible lower state, with a gap or unpaired spins, though true metals can get that warning too. None was searched for.", "r²SCAN": 1.2, "PBEsol": 1.4, "LAK": 1.2, "HSE06": 1.0, "r²SCAN with spin–orbit coupling": 0.66}, {"member": "IrO2 (P4_2/mnm)", "note": "In HSE06 the program warned of a possible lower state, with a gap or unpaired spins, though true metals can get that warning too. None was searched for.", "r²SCAN": 0.22, "PBEsol": 0.22, "LAK": 0.23, "HSE06": 0.22, "r²SCAN with spin–orbit coupling": 0.7}, {"member": "PtO2 (P4_2/mnm)", "note": "It has a gap, or nearly one, in HSE06, so it may be no metal. A hybrid's coarse mesh can open a false gap. Its lattice has imaginary harmonic phonons at 295 K in r²SCAN, of up to 29i meV. Whether the real crystal keeps this structure wasn't calculated. In r²SCAN the program warned that its phonons hadn't converged with their meshes. There's no value in HSE06.", "r²SCAN": 1.0, "PBEsol": 1.8, "LAK": 1.2, "r²SCAN with spin–orbit coupling": 0.89}], "agreement": {"margin": 0.01, "all methods": {"on_each_member's_sign": {"agree": 5, "disagree": 0}, "on_each_pair's_order": {"agree": 6, "disagree": 2, "too_close_to_tell": 2}}, "PBEsol against r²SCAN": {"on_each_member's_sign": {"agree": 5, "disagree": 0}, "on_each_pair's_order": {"agree": 8, "disagree": 1, "too_close_to_tell": 1}, "mean_difference": 0.194, "mean_absolute_difference_as_percent_of_the_mean_size": 36.8, "mean_absolute_difference_in_changes_between_members_as_percent_of_their_mean_size": 65.4}, "LAK against r²SCAN": {"on_each_member's_sign": {"agree": 5, "disagree": 0}, "on_each_pair's_order": {"agree": 8, "disagree": 0, "too_close_to_tell": 2}, "mean_difference": 0.046, "mean_absolute_difference_as_percent_of_the_mean_size": 8.2, "mean_absolute_difference_in_changes_between_members_as_percent_of_their_mean_size": 14.1}, "r²SCAN with spin–orbit coupling against r²SCAN": {"on_each_member's_sign": {"agree": 5, "disagree": 0}, "on_each_pair's_order": {"agree": 7, "disagree": 2, "too_close_to_tell": 1}, "mean_difference": 0.048, "mean_absolute_difference_as_percent_of_the_mean_size": 55.0, "mean_absolute_difference_in_changes_between_members_as_percent_of_their_mean_size": 85.9}, "HSE06 against r²SCAN": {"on_each_member's_sign": {"agree": 4, "disagree": 0}, "on_each_pair's_order": {"agree": 4, "disagree": 0, "too_close_to_tell": 2}, "mean_difference": -0.0375, "mean_absolute_difference_as_percent_of_the_mean_size": 13.9, "mean_absolute_difference_in_changes_between_members_as_percent_of_their_mean_size": 23.9}}}]}